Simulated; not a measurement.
{"formula": "TiS2", "space_group": "R-3m", "property": "Seebeck coefficient against doping and temperature", "of": {"carriers": "electrons"}, "method": {"name": "Boltzmann equation at a constant relaxation time, on HSE06's bands with spin–orbit coupling, as our own script fitted them to its levels and r²SCAN's", "program": "The DFT code and BoltzTraP2 26.3.1", "known_error": "In our tests on five undoped semimetals at 300 K, it had the wrong sign in two, and missed the measured coefficients by 8 to 79 μV/K, while it gave another, Fe₂VAl, a false gap of about 1 eV. In later tests with the DFT code on ScAs and WSi₂, whose bands overlap by over 1 eV, it had the right signs, and missed their small coefficients by up to 7 μV/K. In our tests on 16 doped crystals with gaps under 1 eV in r²SCAN, it missed 66 measured coefficients by 20 μV/K in the median, and nine in ten by under 70."}, "notes": ["BoltzTraP2 interpolated the bands from 534 k-points that symmetry leaves distinct, and misses further points near the edges by about 1 meV.", "The undoped values hang on the gap, and the coefficient above all on the assumption that electrons and holes have the same relaxation time. At 300 K they hold only for a perfect crystal, since a real one's defects can outnumber so few carriers. At 300 K the coefficient can be tens of μV/K off, since the sums count no state over 18 kT from the Fermi level.", "Each mass is that of one parabolic band with as many electrons and the same conductivity or Seebeck coefficient. Those are of the electrons alone, and count the undoped crystal's own among them.", "The values without an axis are for grains of all orientations side by side.", "While one sign of carrier conducts, the coefficient depends on how the relaxation time changes with energy, and not on its length. The second set of values has scattering in proportion to the density of states, which in doped crystals missed measurements by more, nearly always falling short, and sometimes had the wrong sign.", "Doping only moves the Fermi level in the static crystal's bands, which is crude at 10²¹ per cm³. Phonon drag and polarons are left out, and whether the crystal can be so doped or so heated isn't calculated."], "caution": "Some of these results are doubtful; see the notes after them.", "values": {"net_doping_per_cm3": [1e+18, 1e+19, 1e+20, 1e+21], "seebeck_coefficient_microvolt_per_K": {"300 K": [-592, -394, -206, -72], "600 K": [-507, -491, -298, -129], "900 K": [86, -305, -349, -170]}, "seebeck_coefficient_with_scattering_by_density_of_states_microvolt_per_K": {"300 K": [-534, -338, -155, -33], "600 K": [-21, -418, -237, -79], "900 K": [330, 105, -273, -118]}, "seebeck_coefficient_by_axis_microvolt_per_K": {"a": {"300 K": [-593, -396, -207, -74], "600 K": [-496, -494, -301, -132], "900 K": [101, -296, -353, -174]}, "c": {"300 K": [-580, -383, -193, -46], "600 K": [-630, -462, -266, -86], "900 K": [-291, -438, -306, -118]}}, "conductivity_over_relaxation_time_1e18_per_ohm_m_s": {"300 K": [0.044, 0.44, 4.3, 39], "600 K": [0.049, 0.41, 4.0, 37], "900 K": [0.45, 0.54, 3.7, 35]}, "conductivity_over_relaxation_time_by_axis_1e18_per_ohm_m_s": {"a": {"300 K": [0.059, 0.59, 5.8, 53], "600 K": [0.068, 0.55, 5.5, 51], "900 K": [0.65, 0.75, 5.2, 49]}, "c": {"300 K": [0.014, 0.14, 1.4, 9.6], "600 K": [0.012, 0.11, 1.1, 7.9], "900 K": [0.051, 0.1, 0.84, 6.5]}}, "undoped_seebeck_coefficient_microvolt_per_K": {"300 K": 397, "600 K": 199, "900 K": 139}, "undoped_seebeck_coefficient_with_scattering_by_density_of_states_microvolt_per_K": {"300 K": 936, "600 K": 480, "900 K": 338}, "undoped_seebeck_coefficient_by_axis_microvolt_per_K": {"a": {"300 K": 447, "600 K": 225, "900 K": 153}, "c": {"300 K": -668, "600 K": -470, "900 K": -244}}, "undoped_conductivity_over_relaxation_time_1e18_per_ohm_m_s": {"300 K": 3.1e-05, "600 K": 0.035, "900 K": 0.47}, "undoped_conductivity_over_relaxation_time_by_axis_1e18_per_ohm_m_s": {"a": {"300 K": 4.5e-05, "600 K": 0.05, "900 K": 0.68}, "c": {"300 K": 4.3e-06, "600 K": 0.0039, "900 K": 0.048}}, "undoped_carriers_of_each_sign_per_cm3": {"300 K": 220000000000000.0, "600 K": 2.7e+17, "900 K": 3.9e+18}, "fermi_level_above_the_conduction_band_bottom_eV": {"300 K": [-0.11, -0.05, 0.02, 0.15], "600 K": [-0.28, -0.16, -0.04, 0.13], "900 K": [-0.36, -0.29, -0.12, 0.1]}, "conductivity_mass_in_electron_masses": {"300 K": [0.64, 0.64, 0.65, 0.73], "600 K": [0.7, 0.7, 0.7, 0.76], "900 K": [0.75, 0.75, 0.76, 0.81]}, "seebeck_mass_in_electron_masses": {"300 K": [2.1, 2.1, 2.2, 2.5], "600 K": [2.3, 2.3, 2.3, 2.5], "900 K": [2.4, 2.4, 2.4, 2.5]}, "highest_power_factor_over_relaxation_time_1e10_W_per_m_K2_s": {"300 K": 21, "600 K": 62, "900 K": 100}, "doping_at_that_power_factor_per_cm3": {"300 K": 3e+20, "600 K": 1e+21, "900 K": 1e+21}, "seebeck_coefficient_at_that_power_factor_microvolt_per_K": {"300 K": -124, "600 K": -131, "900 K": -170}, "gap_of_these_bands_eV": 0.61}, "structure": {"cell": {"a": 3.41, "c": 18.91}, "sites": [["Ti", "3a", 0, 0, 0], ["S", "6c", 0, 0, 0.4076]], "relaxed_in": "r²SCAN+rVV10", "starting_structure": "a calculated one from the Materials Project"}, "ground_state": {"method": "r²SCAN+rVV10", "program": "dft", "energy_above_hull_meV_per_atom": 27, "magnetic_order": "none"}, "notes_on_the_results": {"notes": ["The bands are r²SCAN's, corrected by a fit to HSE06's own levels at 64 k-points. Near the edges the fit misses a point that is left out of it by about 1 meV, on average.", "The bands have a gap of 0.61 eV, against a gap of 0.14 eV in r²SCAN with spin–orbit coupling.", "Within 0.3 eV of their bottom, the conduction bands have minima at the zone-boundary point k = (0, 0.5, 1) (3 valleys). Here k is in the reciprocal axes of the conventional cell. Valleys with a barrier of under 15 meV between them count as one.", "The undoped crystal's own electrons and holes change the coefficient by 10 μV/K or more up to 10¹⁸ per cm³ at 600 K and up to 10¹⁹ at 900 K, and the second set's often at heavier doping and lower temperature too. Those values, of which some even have their sign reversed, hang on the gap, and on giving electrons and holes the same relaxation time.", "The highest power factor is sought among the dopings of 10¹⁷ to 10²¹ per cm³ that give the coefficient the carriers' own sign, and leave the Fermi level within 0.5 eV of the gap. At 900 K it is still rising at one of those limits.", "The remaining notes are on the crystal's structure and ground state.", "The crystal's relaxation moved far from the starting structure.", "The crystal lies 27 meV per atom above another structure of this formula, one from the Materials Project in space group P-3m1.", "In r²SCAN+rVV10, a gap as narrow as this crystal's is often half the real one, or less."]}, "run_times": {"this_property": ["r²SCAN single point, 2 runs (3 atoms): 5 s (196 k-points) and 6 s (722 k-points) on 4 vCPUs (AMD EPYC).", "r²SCAN single point with band energies, 2 runs (3 atoms, 432 k-points): 5 s (bands at 8 k-points) and 7 s (bands at 214 k-points) on 4 vCPUs (AMD EPYC).", "r²SCAN+SOC single point with band energies, 5 runs (3 atoms, 338 k-points): from 6 s (bands at 9 k-points) to 12 s (bands at 80 k-points) on 4 vCPUs (AMD EPYC), summing to 39 s.", "r²SCAN+SOC single point with band energies, 2 runs (3 atoms, 338 k-points): 8 s (bands at 227 k-points) and 9 s (bands at 251 k-points) on 16 vCPUs (AMD EPYC).", "Gaussian-process model of a hybrid's correction to the bands, 3 runs: 2 s each on 4 vCPUs (AMD EPYC), summing to 6 s.", "HSE06+SOC single point with band energies, 2 runs (3 atoms, 108 k-points, light settings): 21 s (bands at 20 k-points) and 27 s (bands at 28 k-points) on 16 vCPUs (AMD EPYC).", "BoltzTraP2, band interpolation and Boltzmann transport (3 atoms, 6 bands, 534 irreducible k-points): 40 s on 4 vCPUs (AMD EPYC).", "BoltzTraP2, band interpolation and search for valleys (3 atoms, 6 bands, 534 irreducible k-points): 36 s on 4 vCPUs (AMD EPYC).", "Together these used 27 vCPU-minutes."]}}